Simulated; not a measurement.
{"formula": "NH4AlF4", "space_group": "P4_2/mbc", "property": "orbital make-up of the electronic states", "method": {"name": "r²SCAN+rVV10, with Löwdin's projections of the states", "program": "our DFT code", "known_error": "In our tests on 61 crystals, our DFT code and VASP agreed within 0.05 eV on a centre and 1 point on a share nine times in ten, but another choice of orbitals often changes a share by 10 to 60% of itself, and typically moves a centre by 0.1 eV, or by 0.3 for an early metal's d and 0.7 for a metal's p."}, "notes": ["Our DFT code projects the states on free atoms' orbitals, made orthogonal by Löwdin's method, and our own script averages over energy, so counts and shares are approximate.", "A shell's centre is the mean energy of the middle 80% of its filled states, over all its element's atoms, and its marks are the means around their 10% and 90% points. Its count includes its share of the bonds, so a formally empty shell has one too.", "What a shell has below the lowest energy that is counted, as in the 2s bands of N, O and F, is left out, so its count can be short.", "Energies are from the valence-band top, and states are counted down to −12 eV. A shell may have gaps between its marks, so its centre is a mean and needn't be a level. Weight in a distant band can pull a mark far out, and the centre too.", "The shares of the highest filled and the lowest empty state are means over any states that are degenerate with them. Those within 0.3 eV can differ, since a flatter band nearby can outweigh that state.", "The remaining notes are on the crystal's structure and ground state.", "The gap in r²SCAN+rVV10 is typically 20 to 30% too narrow, by our tests."], "caution": "Some of these results are doubtful; see the notes after them.", "values": {"filled_shells": {"N 2p": {"electrons_per_atom": 4.2, "centre_eV": -5.27, "lower_mark_eV": -5.8, "upper_mark_eV": -3.2}, "H 1s": {"electrons_per_atom": 0.5, "centre_eV": -5.35, "lower_mark_eV": -5.8, "upper_mark_eV": -4.7}, "Al 3p": {"electrons_per_atom": 0.5, "centre_eV": -3.46, "lower_mark_eV": -5.0, "upper_mark_eV": -1.5}, "F 2p": {"electrons_per_atom": 5.7, "centre_eV": -1.73, "lower_mark_eV": -4.4, "upper_mark_eV": -0.4}}, "shares_within_0.3_eV_of_the_valence_band_top_percent": {"F 2p": 97, "N 2p": 2, "the rest": 1}, "shares_within_0.3_eV_of_the_conduction_band_bottom_percent": {"H 1s": 37, "Al 3p": 3, "F 2p": 1, "the rest": 59}, "shares_of_the_highest_filled_state_percent": {"F 2p": 96, "N 2p": 3, "the rest": 1}, "shares_of_the_lowest_empty_state_percent": {"H 1s": 38, "the rest": 62}}, "structure": {"cell": {"a": 5.016, "c": 12.609}, "sites": [["N", "4b", 0, 0, 0.25], ["H", "16i", 0.0013, 0.1684, 0.2033], ["Al", "4c", 0, 0.5, 0], ["F", "8f", 0, 0.5, 0.1407], ["F", "8h", 0.1958, 0.1962, 0]], "relaxed_in": "r²SCAN+rVV10", "starting_structure": "a measured one from the Crystallography Open Database"}, "ground_state": {"method": "r²SCAN+rVV10", "program": "our DFT code", "energy_above_hull_meV_per_atom": 0, "magnetic_order": "none"}, "notes_on_the_results": {"notes": ["The rest of the states lies in shells that aren't named, such as most elements' outer s, or in no orbital, as between the atoms. At the conduction-band bottom it is so large that the named shells are a poor description."]}, "run_times": {"this_property": ["Our DFT code, r²SCAN+rVV10 single point with density of states (40 atoms, 75 k-points, 605-point k-mesh for the density of states): 21 s on 16 vCPUs (AMD EPYC)."]}}